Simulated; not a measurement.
{"step": "Si–H → bare Si + H on a nearby anion", "site": "a dangling bond on Si, backed by three O", "place": "3.6 Å into the amorphous SiO₂ from interface 2, strained Si₀.₇₅Ge₀.₂₅(001) under SiO₂", "stack": "SiO₂ on strained Si₀.₇₅Ge₀.₂₅(001)", "series": ["H that leaves one passivated site, to end on a nearby anion (at H113, a dangling bond on Si, backed by three O) in a stack of SiO₂ on strained Si₀.₇₅Ge₀.₂₅(001), by the charge", "the step X–H → bare X + H on a nearby anion (X is the site's own atom), at the dangling bonds in a stack of SiO₂ on strained Si₀.₇₅Ge₀.₂₅(001)", "X–H → bare X + H on a nearby anion (X is the site's own atom), at the dangling bond that H113 leaves in a stack of SiO₂ on Si(001) (model 3), and in stacks of the same bonding, by the channel's share of Ge"], "model": "The clean cell has 208 atoms and is 10.9 × 10.9 Å in the plane. It repeats 18 Å of Si₀.₇₅Ge₀.₂₅ and 12 Å of amorphous SiO₂, with no vacuum. In the plane the Si₀.₇₅Ge₀.₂₅ has r²SCAN's lattice constant of Si (a = 5.444 Å). The alloy is ordered, but its atoms that bond to the film's anions are all Si, and so are those that bear H. Its band edges are those of a 16-atom cell of another order, which in r²SCAN lay within 0.06 eV (about 10% of the gap) of the mean of six random 64-atom ones. The film is one small, fully bonded network of about 2.2 g/cm³, which stands in for the glass. The channel's atoms with one, two and three bonds to O number 2, 5 and 2 at interface 1, and 2, 5 and 0 at interface 2. The cell has the bonds of a model of SiO₂ on Si(001). That is one of 48 networks that were annealed by switching bonds under a model of springs, with six H atoms on chosen sorts of site. The learned potential PET-MAD relaxed the lowest, and r²SCAN chose among eight for a low energy, a clean gap, a small field in the channel and a usual density. The cell was aged until 47 anneals and pushes with PET-MAD proposed nothing that r²SCAN put 0.01 eV lower. r²SCAN then relaxed its atoms and its period. A real interface has many local structures, and this is only one. The disorder of so small a cell leaves a built-in field of about 0.5 V/nm in the film, in HSE06, which shifts its levels with depth. The alloy's order has two planes of pure Si and two of half Ge in turn, which a trend with depth will follow. The three planes beside interface 2 have no Ge.", "method": "Plane-wave PAW DFT in our DFT code, with waves that fade out about a cutoff of 510 eV and end at 561, the one k-point (¼, ¼, ¼) and 0.01 eV of Gaussian smearing. A model of springs sketched routes for this step, with its possible partners and the sides from which they meet. A learned potential followed those, and proposed 4 routes. The meta-GGA r²SCAN took a single point at each one's top, and relaxed the ends of the lowest 3, with all atoms free in a fixed lattice. It ran a climbing-image nudged elastic band of five inner images on 3 of them, and the one with about the lowest top is given, with a preference for the named bonds and for low ends. The screened hybrid HSE06 then relaxed that route's ends and band again. The values in the double range-separated hybrid HISS are single points on HSE06's structures. The values in the GGA RPBE are single points on r²SCAN's structures. The periodic images of each stage's fitted dipole are removed by this study's own model of layered dielectrics. Every functional's start, top and end were solved with a search for lower electronic states. This is one step at one site of one model, and another mechanism can be lower. The energies have no vibrations, tunnelling or temperature.", "known_errors": "Against 10 measured activation energies of H₂'s reaction with dangling bonds and of the H's loss, with zero-point terms, HSE06 was 0.35 eV off on average (16% of their size). That missed our marks, but beat predicting no change between like cases. The others' mean misses were: HISS 0.36 eV (17%), r²SCAN 0.39 eV (18%). At the Si and Ge of a channel, its barriers counted from H₂ in the gas were on average 0.33 eV too low (21%), and its energies to free an H atom 0.48 eV too high (18%). Some of the measured barriers count from H₂ dissolved in the oxide, which could move that first error by 0.1 eV (6%) either way. Those are all in Si, SiGe, SiC or SiO₂, and no other material's, passivant's or step's energy was checked. In 162 cases drawn at random, a wider search from another seed found a top over 0.1 eV lower in r²SCAN for 11, by up to 1.05 eV (65% of its barrier). In 124 cases, VASP's r²SCAN barrier on the same structures differed by 0.01 eV on average (0.9%).", "conventions": "The reaction energy is the end's less the start's. Each is this route's own local minimum, with the reactants or the products side by side, and their lowest form can lie well under it. Atoms keep their numbers in the clean stack, but for added ones and the site's own H, which follow those, and z runs across the layers. Each near atom is given in one periodic image, so a bond may cross the cell's edge. An IAO charge is an atom's charge in our DFT code's intrinsic atomic orbitals.", "bonds_in_HSE06": {"broken": ["Si112–O151", "Si112–H209"], "formed": ["O151–H209"]}, "barrier_eV": {"HSE06": 3.75, "HISS": 4.07, "r²SCAN": 3.72, "RPBE": 3.47}, "reverse_barrier_eV": {"HSE06": 1.29, "HISS": 1.38, "r²SCAN": 1.15, "RPBE": 1.18}, "reaction_energy_eV": {"HSE06": 2.46, "HISS": 2.69, "r²SCAN": 2.57, "RPBE": 2.29}, "agreement_of_the_functionals": {"spread_of_the_barrier": "0.60 eV, or 16% of HSE06's barrier", "all_give_the_reaction_energy_one_sign": true}, "paths": {"HSE06": {"distance_along_it_angstrom": [0.0, 0.95, 1.87, 2.45, 3.13, 3.76, 4.4], "uncorrected_energy_eV": [0.0, 0.54, 3.75, 2.97, 2.69, 2.55, 2.47], "lengths_angstrom": {"Si112–O151": [1.64, 1.66, 2.0, 2.43, 2.5, 2.49, 2.45], "Si112–H209": [1.47, 1.47, 1.61, 2.2, 2.64, 2.86, 2.98], "O151–H209": [2.54, 2.18, 1.26, 0.97, 0.96, 0.96, 0.97]}}, "r²SCAN": {"distance_along_it_angstrom": [0.0, 0.9, 1.95, 2.56, 3.2, 3.85, 4.43], "uncorrected_energy_eV": [0.0, 0.33, 3.72, 3.05, 2.78, 2.64, 2.58], "lengths_angstrom": {"Si112–O151": [1.64, 1.65, 2.02, 2.46, 2.47, 2.44, 2.4], "Si112–H209": [1.47, 1.46, 1.62, 2.24, 2.65, 2.85, 2.93], "O151–H209": [2.54, 2.28, 1.25, 0.97, 0.97, 0.97, 0.97]}}}, "hydrogen's_vibrations_in_r²SCAN": {"moving_atoms_with_all_others_held": ["H209"], "harmonic_modes_per_cm": {"start": [816, 851, 2264], "top": ["1239i", 807, 1826], "end": [527, 966, 3471]}, "zero_point_energy_to_add_eV": {"barrier": {"H": -0.08, "D": -0.057}, "reverse_barrier": {"H": -0.144, "D": -0.102}, "reaction_energy": {"H": 0.064, "D": 0.045}}}, "rates": {"about": "Estimates as (kT/h) exp(−barrier/kT), with any zero-point term above, and with no entropy or tunnelling. They are for atoms that already lie as at that end, so the supply of a reactant isn't in them. A barrier under 0.15 eV has none, nor has a path with no top between its ends, or an end that is held or that lies over a dip. The isotope ratio is from the harmonic partition functions of the modes above. An error of 0.1 eV is a factor of 18 at 125 °C, and of 6 at 400 °C.", "forward at 125 °C": {"log10_per_second": {"HSE06": -33.5, "HISS": -37.6, "r²SCAN": -33.2, "RPBE": -30.0}, "spread_in_decades": 7.6, "rate_over_that_with_D_for_every_moving_H": 2.1}, "forward at 400 °C": {"log10_per_second": {"HSE06": -14.3, "HISS": -16.7, "r²SCAN": -14.1, "RPBE": -12.2}, "spread_in_decades": 4.5, "rate_over_that_with_D_for_every_moving_H": 1.7}, "reverse at 125 °C": {"log10_per_second": {"HSE06": -1.6, "HISS": -2.7, "r²SCAN": 0.2, "RPBE": -0.2}, "spread_in_decades": 2.9, "rate_over_that_with_D_for_every_moving_H": 3.8}, "reverse at 400 °C": {"log10_per_second": {"HSE06": 4.6, "HISS": 3.9, "r²SCAN": 5.6, "RPBE": 5.4}, "spread_in_decades": 1.7, "rate_over_that_with_D_for_every_moving_H": 2.4}}, "electrons_in_HSE06": {"gap of Si₀.₇₅Ge₀.₂₅, eV": 0.91, "start": {"iao_charges": {"H209": -0.18, "Si112": 1.59, "O151": -0.92}}, "top": {"iao_charges": {"H209": 0.21, "Si112": 1.16, "O151": -0.87}, "localised orbitals over the valence edge of Si₀.₇₅Ge₀.₂₅": [{"eV": -1.43, "spin": "both", "filling": 1.0, "largest_shares": {"Si112": 0.21, "H209": 0.13, "O151": 0.12, "O199": 0.04}}, {"eV": -1.42, "spin": "both", "filling": 1.0, "largest_shares": {"Si112": 0.12, "H209": 0.08, "O151": 0.07, "O199": 0.03}}]}, "end": {"iao_charges": {"H209": 0.4, "Si112": 0.91, "O151": -0.81}, "localised orbitals over the valence edge of Si₀.₇₅Ge₀.₂₅": [{"eV": -1.22, "spin": "both", "filling": 1.0, "largest_shares": {"Si112": 0.4, "O199": 0.06}}]}}, "ends_in_HSE06": {"start": [{"atom": "H209", "bonds_angstrom": {"Si112": 1.466}}, {"atom": "Si112", "bonds_angstrom": {"H209": 1.466, "O195": 1.614, "O199": 1.62, "O151": 1.637}, "bond_angles_degrees": [106.1, 108.6, 109.7, 109.8, 110.2, 112.4]}, {"atom": "O151", "bonds_angstrom": {"Si130": 1.619, "Si112": 1.637}, "bond_angles_degrees": [133.3]}], "end": [{"atom": "H209", "bonds_angstrom": {"O151": 0.969}}, {"atom": "Si112", "bonds_angstrom": {"O195": 1.662, "O199": 1.673}, "bond_angles_degrees": [101.0]}, {"atom": "O151", "bonds_angstrom": {"H209": 0.969, "Si130": 1.632}, "bond_angles_degrees": [118.9]}]}, "near_atoms_in_HSE06_angstrom": {"start": {"H209": [-0.71, 0.93, -0.88], "O151": [-0.31, -1.29, 0.28], "Si112": [-1.4, -0.24, -0.34], "Si130": [0.99, -2.03, -0.34], "O143": [1.88, -0.86, -1.03], "O199": [-2.47, 0.26, 0.77], "O195": [-2.17, -1.03, -1.52], "O161": [1.56, 0.51, 2.56], "O202": [1.81, 2.65, 1.0], "Si140": [3.33, -0.13, -0.84], "O164": [0.51, -3.13, -1.43], "O167": [1.84, -2.86, 0.78], "O205": [-0.19, -1.33, 3.42], "O178": [-0.43, 3.83, 0.58], "Si4": [0.93, -0.21, 3.9], "Si129": [-3.42, 1.08, 1.8], "Si121": [-2.89, -1.6, -2.83], "O160": [-2.16, -2.97, 2.53], "Si3": [-1.35, -2.42, 3.86], "O162": [-2.79, 3.89, -0.6], "O145": [-2.78, -0.52, -4.01], "O189": [-4.1, 2.38, 1.09], "O207": [-1.93, -4.91, 0.83]}, "top, those over 0.1 Å from the start": {"H209": [0.0, 0.0, 0.0], "O151": [-0.17, -1.2, 0.33], "Si112": [-1.55, 0.03, -0.44], "O143": [1.95, -0.92, -1.09], "O199": [-2.72, 0.25, 0.67], "Si129": [-3.52, 1.1, 1.8], "O189": [-4.18, 2.43, 1.14]}, "end, those over 0.1 Å from the start": {"H209": [-0.18, -1.37, 1.42], "O151": [-0.2, -1.43, 0.46], "Si112": [-1.57, 0.29, -0.62], "Si130": [1.08, -2.09, -0.32], "O199": [-2.67, 0.35, 0.64], "O167": [2.0, -2.91, 0.74], "O189": [-4.19, 2.47, 1.16]}}, "other_routes_in_r²SCAN": ["Its top lies 0.01 eV under the given one's.", "Its top lies 0.00 eV over the given one's."], "run_times": ["r²SCAN relaxation in our DFT code (208 atoms): 37 s on 16 vCPUs (AMD EPYC).", "r²SCAN single point with a search for lower states in our DFT code, 4 runs (208 atoms): 97 to 544 s each on 16 vCPUs (AMD EPYC, Intel Xeon).", "sketches of the reaction's routes from a model of springs: 3 s on 2 vCPUs (AMD EPYC).", "searches for saddles and their ends with a learned potential, and not DFT (208 atoms): 12 s on one shared H100.", "r²SCAN single point in our DFT code, 4 runs (208 atoms): 25 to 66 s each on 16 vCPUs (AMD EPYC, AMD EPYC 9755, Intel Xeon).", "r²SCAN relaxation of a reaction's end in our DFT code, 6 runs (208 atoms): 52 to 172 s each on 16 vCPUs (AMD EPYC, Intel Xeon).", "r²SCAN elastic band in our DFT code, 3 runs (208 atoms): 629 to 989 s each on 16 vCPUs (AMD EPYC, Intel Xeon).", "HSE06 relaxation in our DFT code (208 atoms): 221 s on 16 vCPUs (AMD EPYC).", "HSE06 single point with a search for lower states in our DFT code, 4 runs (208 atoms): 29 to 34 s each on one H100.", "HSE06 relaxation of a reaction's end in our DFT code, 2 runs (208 atoms): 225 to 405 s each on 16 vCPUs (AMD EPYC, Intel Xeon).", "HSE06 elastic band in our DFT code (208 atoms): 1,660 s on 32 vCPUs (AMD EPYC).", "HISS single point with a search for lower states in our DFT code, 3 runs (208 atoms): 43 to 48 s each on one H100.", "HISS single point with a search for lower states in our DFT code (208 atoms): 58 s on one H200.", "RPBE single point with a search for lower states in our DFT code, 4 runs (208 atoms): 51 to 151 s each on 16 vCPUs (AMD EPYC, AMD EPYC 9755).", "r²SCAN displacements of hydrogen in our DFT code, 3 runs (208 atoms): 155 to 348 s each on 16 vCPUs (Intel Xeon, Intel Xeon Platinum 8488C)."]}